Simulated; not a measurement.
{"series": "the O vacancy + H₂ → 2 H on its cations, at the vacancy that O109 leaves in a stack of amorphous Al₂O₃ on amorphous InGa₃Zn₂O₈, and in stacks made from the same glass, by the channel's share of In among In and Ga", "what_changes": "the channel's share of In among In and Ga, and with it the glass's own bonds and built-in field, as it rearranged when its cations were replaced. So a change between members is partly an accident of this small cell, and needn't have the sign of the mean over a film", "about": "These values are gathered from the members' own records, and the series may have further members that aren't given here. A pair of members is compared in the methods that have both. The methods disagree on it if two put it in opposite orders, each by more than any stated margin, and it's otherwise too close to tell if one is within that margin. Signs are counted likewise. A percentage is null where the mean size is within the margin. Agreement between methods doesn't show that they're right.", "quantities": [{"quantity": "the barrier from the start, in eV", "methods_and_checks": ["Plane-wave PAW DFT, with waves that fade out about a cutoff of 510 eV and end at 561, the one k-point (¼, ¼, ¼) and 0.01 eV of Gaussian smearing. A learned potential proposed each route, and r²SCAN and HSE06 each relaxed its ends and its elastic band, unless a member's note says otherwise. The other hybrids are single points on HSE06's path, and the other functionals on r²SCAN's. Each member has its own lowest route, so the partner atoms can differ, as well as what the series changes. A route has a start and an end. Each is this route's own local minimum, with the reactants or the products side by side, and their lowest form can lie well under it. A site alone was relaxed once from the clean stack's structure, with no search for lower forms. Against 10 measured activation energies of H₂'s reaction with dangling bonds and of the H's loss, with zero-point terms, HSE06 was 0.35 eV off on average (16% of their size). That missed our marks, but beat predicting no change between like cases. The others' mean misses were: HISS 0.36 eV (17%), r²SCAN 0.39 eV (18%). At the Si and Ge of a channel, its barriers counted from H₂ in the gas were on average 0.33 eV too low (21%), and its energies to free an H atom 0.48 eV too high (18%). Some of the measured barriers count from H₂ dissolved in the oxide, which could move that first error by 0.1 eV (6%) either way. Those are all in Si, SiGe, SiC or SiO₂, and no other material's, passivant's or step's energy was checked."], "members": [{"member": "25%: a vacancy of O, with amorphous InGa₃Zn₂O₈", "note": "In HSE06 the program warned that an end may lie above its minimum, which would make the barrier from it too low. In r²SCAN the path passes a well of at least 0.93 eV, so it is more than one step, and only one of its tops was climbed. The two paths differ in whether Ga32–O135, Zn49–Zn55, Zn49–O80, Ga35–H271 and Zn55–H271 change, so some of the functionals' spread may come from that.", "HSE06": 1.19, "HISS": 1.22, "r²SCAN": 1.07, "r²SCAN+rVV10": 1.08, "RPBE": 1.21}, {"member": "50%: a vacancy of O, with amorphous InGaZnO₄", "note": "The two paths differ in whether In22–O65 and In35–O65 change, so some of the functionals' spread may come from that.", "HSE06": 1.34, "HISS": 1.43, "r²SCAN": 1.19, "r²SCAN+rVV10": 1.19, "RPBE": 1.25}, {"member": "75%: a vacancy of O, with amorphous In₃GaZn₂O₈", "note": "In HSE06 and r²SCAN the program warned that an end may lie above its minimum, which would make the barrier from it too low.", "HSE06": 1.1, "HISS": 1.03, "r²SCAN": 1.11, "r²SCAN+rVV10": 1.14, "RPBE": 1.4}], "agreement": {"margin": 0.05, "all methods": {"on_each_member's_sign": {"agree": 3, "disagree": 0}, "on_each_pair's_order": {"agree": 0, "disagree": 2, "too_close_to_tell": 1}}, "HISS against HSE06": {"on_each_member's_sign": {"agree": 3, "disagree": 0}, "on_each_pair's_order": {"agree": 3, "disagree": 0}, "mean_difference": 0.0167, "mean_absolute_difference_as_percent_of_the_mean_size": 5.2, "mean_absolute_difference_in_changes_between_members_as_percent_of_their_mean_size": 66.7}, "r²SCAN against HSE06": {"on_each_member's_sign": {"agree": 3, "disagree": 0}, "on_each_pair's_order": {"agree": 2, "disagree": 0, "too_close_to_tell": 1}, "mean_difference": -0.0867, "mean_absolute_difference_as_percent_of_the_mean_size": 7.7, "mean_absolute_difference_in_changes_between_members_as_percent_of_their_mean_size": 66.7}, "r²SCAN+rVV10 against HSE06": {"on_each_member's_sign": {"agree": 3, "disagree": 0}, "on_each_pair's_order": {"agree": 1, "disagree": 1, "too_close_to_tell": 1}, "mean_difference": -0.0733, "mean_absolute_difference_as_percent_of_the_mean_size": 8.3, "mean_absolute_difference_in_changes_between_members_as_percent_of_their_mean_size": 79.2}, "RPBE against HSE06": {"on_each_member's_sign": {"agree": 3, "disagree": 0}, "on_each_pair's_order": {"agree": 0, "disagree": 2, "too_close_to_tell": 1}, "mean_difference": 0.0767, "mean_absolute_difference_as_percent_of_the_mean_size": 11.3, "mean_absolute_difference_in_changes_between_members_as_percent_of_their_mean_size": 162.5}}}, {"quantity": "the reverse barrier, in eV", "methods_and_checks": ["Plane-wave PAW DFT, with waves that fade out about a cutoff of 510 eV and end at 561, the one k-point (¼, ¼, ¼) and 0.01 eV of Gaussian smearing. A learned potential proposed each route, and r²SCAN and HSE06 each relaxed its ends and its elastic band, unless a member's note says otherwise. The other hybrids are single points on HSE06's path, and the other functionals on r²SCAN's. Each member has its own lowest route, so the partner atoms can differ, as well as what the series changes. A route has a start and an end. Each is this route's own local minimum, with the reactants or the products side by side, and their lowest form can lie well under it. A site alone was relaxed once from the clean stack's structure, with no search for lower forms. Against 10 measured activation energies of H₂'s reaction with dangling bonds and of the H's loss, with zero-point terms, HSE06 was 0.35 eV off on average (16% of their size). That missed our marks, but beat predicting no change between like cases. The others' mean misses were: HISS 0.36 eV (17%), r²SCAN 0.39 eV (18%). At the Si and Ge of a channel, its barriers counted from H₂ in the gas were on average 0.33 eV too low (21%), and its energies to free an H atom 0.48 eV too high (18%). Some of the measured barriers count from H₂ dissolved in the oxide, which could move that first error by 0.1 eV (6%) either way. Those are all in Si, SiGe, SiC or SiO₂, and no other material's, passivant's or step's energy was checked."], "members": [{"member": "25%: a vacancy of O, with amorphous InGa₃Zn₂O₈", "note": "In HSE06 the program warned that an end may lie above its minimum, which would make the barrier from it too low. In r²SCAN the path passes a well of at least 0.93 eV, so it is more than one step, and only one of its tops was climbed. The two paths differ in whether Ga32–O135, Zn49–Zn55, Zn49–O80, Ga35–H271 and Zn55–H271 change, so some of the functionals' spread may come from that.", "HSE06": 1.3, "HISS": 1.45, "r²SCAN": 1.19, "r²SCAN+rVV10": 1.2, "RPBE": 1.14}, {"member": "50%: a vacancy of O, with amorphous InGaZnO₄", "note": "The two paths differ in whether In22–O65 and In35–O65 change, so some of the functionals' spread may come from that.", "HSE06": 0.98, "HISS": 1.09, "r²SCAN": 0.94, "r²SCAN+rVV10": 0.94, "RPBE": 0.92}, {"member": "75%: a vacancy of O, with amorphous In₃GaZn₂O₈", "note": "In HSE06 and r²SCAN the program warned that an end may lie above its minimum, which would make the barrier from it too low.", "HSE06": 1.14, "HISS": 1.27, "r²SCAN": 1.14, "r²SCAN+rVV10": 1.13, "RPBE": 1.03}], "agreement": {"margin": 0.05, "all methods": {"on_each_member's_sign": {"agree": 3, "disagree": 0}, "on_each_pair's_order": {"agree": 2, "disagree": 0, "too_close_to_tell": 1}}, "HISS against HSE06": {"on_each_member's_sign": {"agree": 3, "disagree": 0}, "on_each_pair's_order": {"agree": 3, "disagree": 0}, "mean_difference": 0.13, "mean_absolute_difference_as_percent_of_the_mean_size": 11.4, "mean_absolute_difference_in_changes_between_members_as_percent_of_their_mean_size": 12.5}, "r²SCAN against HSE06": {"on_each_member's_sign": {"agree": 3, "disagree": 0}, "on_each_pair's_order": {"agree": 2, "disagree": 0, "too_close_to_tell": 1}, "mean_difference": -0.05, "mean_absolute_difference_as_percent_of_the_mean_size": 4.4, "mean_absolute_difference_in_changes_between_members_as_percent_of_their_mean_size": 34.4}, "r²SCAN+rVV10 against HSE06": {"on_each_member's_sign": {"agree": 3, "disagree": 0}, "on_each_pair's_order": {"agree": 3, "disagree": 0}, "mean_difference": -0.05, "mean_absolute_difference_as_percent_of_the_mean_size": 4.4, "mean_absolute_difference_in_changes_between_members_as_percent_of_their_mean_size": 28.1}, "RPBE against HSE06": {"on_each_member's_sign": {"agree": 3, "disagree": 0}, "on_each_pair's_order": {"agree": 3, "disagree": 0}, "mean_difference": -0.11, "mean_absolute_difference_as_percent_of_the_mean_size": 9.6, "mean_absolute_difference_in_changes_between_members_as_percent_of_their_mean_size": 31.3}}}, {"quantity": "the reaction energy, in eV", "methods_and_checks": ["Plane-wave PAW DFT, with waves that fade out about a cutoff of 510 eV and end at 561, the one k-point (¼, ¼, ¼) and 0.01 eV of Gaussian smearing. A learned potential proposed each route, and r²SCAN and HSE06 each relaxed its ends and its elastic band, unless a member's note says otherwise. The other hybrids are single points on HSE06's path, and the other functionals on r²SCAN's. Each member has its own lowest route, so the partner atoms can differ, as well as what the series changes. A route has a start and an end. Each is this route's own local minimum, with the reactants or the products side by side, and their lowest form can lie well under it. A site alone was relaxed once from the clean stack's structure, with no search for lower forms. Against 10 measured activation energies of H₂'s reaction with dangling bonds and of the H's loss, with zero-point terms, HSE06 was 0.35 eV off on average (16% of their size). That missed our marks, but beat predicting no change between like cases. The others' mean misses were: HISS 0.36 eV (17%), r²SCAN 0.39 eV (18%). At the Si and Ge of a channel, its barriers counted from H₂ in the gas were on average 0.33 eV too low (21%), and its energies to free an H atom 0.48 eV too high (18%). Some of the measured barriers count from H₂ dissolved in the oxide, which could move that first error by 0.1 eV (6%) either way. Those are all in Si, SiGe, SiC or SiO₂, and no other material's, passivant's or step's energy was checked."], "members": [{"member": "25%: a vacancy of O, with amorphous InGa₃Zn₂O₈", "note": "In HSE06 the program warned that an end may lie above its minimum, which would make the barrier from it too low. In r²SCAN the path passes a well of at least 0.93 eV, so it is more than one step, and only one of its tops was climbed. The two paths differ in whether Ga32–O135, Zn49–Zn55, Zn49–O80, Ga35–H271 and Zn55–H271 change, so some of the functionals' spread may come from that.", "HSE06": -0.11, "HISS": -0.23, "r²SCAN": -0.12, "r²SCAN+rVV10": -0.12, "RPBE": 0.07}, {"member": "50%: a vacancy of O, with amorphous InGaZnO₄", "note": "The two paths differ in whether In22–O65 and In35–O65 change, so some of the functionals' spread may come from that.", "HSE06": 0.35, "HISS": 0.34, "r²SCAN": 0.25, "r²SCAN+rVV10": 0.25, "RPBE": 0.33}, {"member": "75%: a vacancy of O, with amorphous In₃GaZn₂O₈", "note": "In HSE06 and r²SCAN the program warned that an end may lie above its minimum, which would make the barrier from it too low.", "HSE06": -0.04, "HISS": -0.24, "r²SCAN": -0.03, "r²SCAN+rVV10": 0.0, "RPBE": 0.36}], "agreement": {"margin": 0.05, "all methods": {"on_each_member's_sign": {"agree": 1, "disagree": 2}, "on_each_pair's_order": {"agree": 1, "disagree": 0, "too_close_to_tell": 2}}, "HISS against HSE06": {"on_each_member's_sign": {"agree": 2, "disagree": 0, "too_close_to_tell": 1}, "on_each_pair's_order": {"agree": 2, "disagree": 0, "too_close_to_tell": 1}, "mean_difference": -0.11, "mean_absolute_difference_as_percent_of_the_mean_size": 66.0, "mean_absolute_difference_in_changes_between_members_as_percent_of_their_mean_size": 41.3}, "r²SCAN against HSE06": {"on_each_member's_sign": {"agree": 2, "disagree": 0, "too_close_to_tell": 1}, "on_each_pair's_order": {"agree": 3, "disagree": 0}, "mean_difference": -0.0333, "mean_absolute_difference_as_percent_of_the_mean_size": 24.0, "mean_absolute_difference_in_changes_between_members_as_percent_of_their_mean_size": 23.9}, "r²SCAN+rVV10 against HSE06": {"on_each_member's_sign": {"agree": 2, "disagree": 0, "too_close_to_tell": 1}, "on_each_pair's_order": {"agree": 3, "disagree": 0}, "mean_difference": -0.0233, "mean_absolute_difference_as_percent_of_the_mean_size": 30.0, "mean_absolute_difference_in_changes_between_members_as_percent_of_their_mean_size": 30.4}, "RPBE against HSE06": {"on_each_member's_sign": {"agree": 1, "disagree": 1, "too_close_to_tell": 1}, "on_each_pair's_order": {"agree": 2, "disagree": 0, "too_close_to_tell": 1}, "mean_difference": 0.187, "mean_absolute_difference_as_percent_of_the_mean_size": 120.0, "mean_absolute_difference_in_changes_between_members_as_percent_of_their_mean_size": 91.3}}}, {"quantity": "the top's height over the separated reactants, with the site neutral, any molecule in the gas and any carrier at the band edge of the material that each member names, in eV", "methods_and_checks": ["Plane-wave PAW DFT, with waves that fade out about a cutoff of 510 eV and end at 561, the one k-point (¼, ¼, ¼) and 0.01 eV of Gaussian smearing. A learned potential proposed each route, and r²SCAN and HSE06 each relaxed its ends and its elastic band, unless a member's note says otherwise. The other hybrids are single points on HSE06's path, and the other functionals on r²SCAN's. Each member has its own lowest route, so the partner atoms can differ, as well as what the series changes. A route has a start and an end. Each is this route's own local minimum, with the reactants or the products side by side, and their lowest form can lie well under it. A site alone was relaxed once from the clean stack's structure, with no search for lower forms. Against 10 measured activation energies of H₂'s reaction with dangling bonds and of the H's loss, with zero-point terms, HSE06 was 0.35 eV off on average (16% of their size). That missed our marks, but beat predicting no change between like cases. The others' mean misses were: HISS 0.36 eV (17%), r²SCAN 0.39 eV (18%). At the Si and Ge of a channel, its barriers counted from H₂ in the gas were on average 0.33 eV too low (21%), and its energies to free an H atom 0.48 eV too high (18%). Some of the measured barriers count from H₂ dissolved in the oxide, which could move that first error by 0.1 eV (6%) either way. Those are all in Si, SiGe, SiC or SiO₂, and no other material's, passivant's or step's energy was checked."], "members": [{"member": "25%: a vacancy of O, with amorphous InGa₃Zn₂O₈", "note": "In HSE06 the program warned that an end may lie above its minimum, which would make the barrier from it too low. In r²SCAN the path passes a well of at least 0.93 eV, so it is more than one step, and only one of its tops was climbed. The two paths differ in whether Ga32–O135, Zn49–Zn55, Zn49–O80, Ga35–H271 and Zn55–H271 change, so some of the functionals' spread may come from that."}, {"member": "50%: a vacancy of O, with amorphous InGaZnO₄", "note": "The two paths differ in whether In22–O65 and In35–O65 change, so some of the functionals' spread may come from that.", "HSE06": 2.07, "HISS": 2.12, "r²SCAN": 1.83, "RPBE": 2.3}, {"member": "75%: a vacancy of O, with amorphous In₃GaZn₂O₈", "note": "In HSE06 and r²SCAN the program warned that an end may lie above its minimum, which would make the barrier from it too low."}]}]}